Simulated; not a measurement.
{"formula": "YRuAsO", "space_group": "P4/nmm", "property": "optical response and colour of a metal", "method": {"name": "r²SCAN", "program": "dft", "known_error": "In our tests on 21 metals, its reflectance near 633 nm missed the measured one by 4 percentage points in the median, but by 19 to 28 in copper, TiN and AuAl₂, and in an earlier test by 38 in VN."}, "notes": ["The spectrum is that of independent particles, without local fields or spin–orbit coupling. The free electrons' damping isn't calculated, but taken as 0.1 eV. The transitions between bands are smeared by 0.1 eV, and their lifetimes, which would smooth peaks and dips, are left out.", "A reflectance is a flat surface's at normal incidence, and the colour is that of its mirror reflection in daylight. They and ε are means over polarisations. The film is free-standing and has that mean ε, and the sunlight is AM1.5G. The sphere is far smaller than the wavelength, and a value for a range is a mean over photon energy.", "The lowest plasmon is taken as the first energy at which ε₁ rises through zero with an ε₂ under 2, or under 5 if that zero is sharp. The strongest peak of energy loss can lie far higher. Over 8 eV ε₁ often grazes zero, so the plasmon can be many eV wide, and another zero could have counted. Its energy hasn't been tested against measurement."], "values": {"unscreened_plasma_energy_of_free_electrons_eV": 2.8, "least_unscreened_plasma_energy_over_polarisations_eV": 0.4, "polarisation_of_plasmon_and_onset": "across c", "lowest_plasmon_eV": 16.66, "interband_onset_eV": null, "reflectance_percent": {"450 nm": 40, "550 nm": 48, "633 nm": 44, "650 nm": 43}, "permittivity_at_633_nm": {"ε1": 17, "ε2": 13}, "interband_ε2": {"0.5 eV": 3.6, "0.75 eV": 4.9, "1 eV": 4.8, "1.25 eV": 4.9, "1.5 eV": 4.2, "2 eV": 14, "3 eV": 11, "5 eV": 5.7}, "colour_CIELAB": {"L*": 74, "a*": -5, "b*": 6, "C*": 8}, "sunlight_absorbed_by_an_opaque_piece_percent": 60, "daylight_through_a_10_nm_film_percent": 25, "width_of_hyperbolic_range_eV": 0.34, "absorption_of_a_small_sphere_in_water_um2_per_um3": {"400 to 700 nm": 13, "700 to 1350 nm": 3.7}, "mean_interband_ε2_from_800_to_2500_nm": 4.6}, "structure": {"origin_choice": 2, "cell": {"a": 4.022, "c": 8.077}, "sites": [["Y", "2c", 0.25, 0.25, 0.3713], ["Ru", "2a", 0.75, 0.25, 0], ["As", "2c", 0.25, 0.25, 0.8352], ["O", "2b", 0.75, 0.25, 0.5]], "relaxed_in": "r²SCAN", "starting_structure": "a calculated one, made by putting other elements into a structure from the Materials Project or the Crystallography Open Database and relaxing it with the learned potential PET-OMat"}, "ground_state": {"method": "r²SCAN", "program": "dft", "energy_above_hull_meV_per_atom": 0, "magnetic_order": "none"}, "notes_on_the_results": {"notes": ["The free electrons' plasma energy is 2.80 eV (3.4 across c and 0.4 along c). The plasmon is given for light polarised across c, where the crystal conducts best. That polarisation's ε₁ first rises through zero at 0.86 eV, but with an ε₂ of 9.1 that is too damped to count as a plasmon. The lowest zero that is sharp, or has little loss, is the plasmon at 16.66 eV.", "Up to 8 eV, the mean ε₂ of the transitions between bands has local peaks of 19 at 2.2 eV, 10 at 5.8 eV and 7.3 at 7.6 eV. For light polarised across c, the ε₂ of the transitions between bands is already over 1 at 0.3 eV, the lowest energy that is looked at, so no onset is given. A clear window, in which it stays under 1 just above the plasmon, is looked for only where the plasmon lies under 5 eV.", "At 633 nm, depending on the polarisation, it reflects 47% across c and 39% along c, a contrast of 7 points by the unrounded values.", "Between 0.5 and 5 eV, a small sphere of it in water absorbs with its most prominent peak at 3.88 eV, where its cross-section for each volume is 47 μm² per μm³ and ε is −1.3 + 5.2i for the polarisation that absorbs most. The sphere's plasmon needs ε₁ near −3.5 and a small ε₂.", "From 0.3 eV, the lowest energy that is looked at, to 0.64 eV the crystal is hyperbolic: ε₁ is negative for one polarisation and positive for another, and in both larger in size than ε₂. The loss matters least at 0.48 eV, where ε is −36 + 16i across c and 9.4 + 0.32i along c. Its upper end is set by the negative ε₁, and just beyond it ε is −10 + 11i across c."]}, "run_times": {"this_property": ["r²SCAN single point with independent-particle optics (8 atoms, 486 k-points, 110 bands, k·p interpolation between the k-points): 58 s on 4 vCPUs (AMD EPYC)."]}}